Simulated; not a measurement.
{"material": "amorphous B₁O₀.₆N₀.₆ on GaN", "family": "amorphous insulators on GaN and silicon carbide", "design": {"channel": "GaN", "host": "B", "guest": null, "share": 0.2, "nitrogen": 0.5}, "what": "one periodic stack of amorphous B₁O₀.₆N₀.₆ and GaN(0001), with two interfaces", "formula": "Ga120B69H18N165O45", "method": "Quenched from the melt with the learned potential PET-MAD, and partly relaxed in r²SCAN with the channel's inner planes held. The barriers use this stack's line-up, HSE06 edges for the channel, and dielectric-dependent PBE0 edges for the vibrating glass. The channel is two mirrored halves, whose backs are capped with hydrogen and face each other across a gap.", "check_against_measurements": {"summary": "Barriers for holes were compared with 18 photoemission values from three groups, mostly of simple oxides on GaN. A change of insulator within one group's values was 0.63 eV off, against 1.03 eV for predicting no change, but among the metal oxides alone it was hardly better than predicting no change. Barriers for electrons failed the same check (1.6 eV off, no better than no change), and oxynitrides, the interface's own dipole and the other properties are unchecked.", "properties": {"barrier for holes": {"bar": "missed, with an error in a change of 0.63 eV, where 0.5 was allowed and predicting no change gives 1.03", "least_change_taken_as_resolved": "0.65 eV"}}, "failed": {"barrier for electrons": "an error in a change of 1.63 eV, against a bar of 0.50 and 1.60 for predicting no change"}}, "known_limit": "Against 12 measured cases on GaN and SiC, ten of this method's conduction edges were within about 0.8 eV, as often high as low. MgO's was about 3 eV too low, and that of an oxide of Al and Ti 1.5 eV too high. So a change in the barrier for electrons between insulators was no better than predicting none.", "caveats": ["By our own rule, a cell is partly crystallised if its cations' strongest Bragg peak is over half a perfect crystal's. Glassy ones have 0.15 to 0.4 of it, and some lie between.", "The hybrid's gaps of these glasses can miss those of real films by about 2 eV either way. Silica's is 9.9 eV against a measured 8.9 (Afanas'ev and Stesmans, 2000), and MgO's barriers on GaN are 2.3 eV for holes and 0.1 for electrons, against a measured 1.2 and 2.8 (Supardan and colleagues, 2019)."], "quench_ps": 14.1, "partly_crystallised": false, "strongest_bragg_peak_of_the_cations": 0.153, "barriers_ev": {"electrons": null, "holes": null}, "r2scan_gap_at_one_k_point_ev": 0.096, "largest_force_left_ev_angstrom": 0.447, "structure_from_learned_potential": {"lattice_angstrom": [[9.567, 5.524, 0.0], [-9.567, 5.524, 0.0], [0.0, 0.0, 46.784]], "sites_fractional": [["Ga", 0.0015, 0.5007, 0.5948], ["Ga", 0.1644, 0.8291, 0.5978], ["Ga", 0.0123, 0.0091, 0.6013], ["Ga", 0.1699, 0.3442, 0.6021], ["Ga", 0.333, 0.6673, 0.5962], ["Ga", 0.3427, 0.1725, 0.5968], ["Ga", 0.5015, 0.4993, 0.6006], ["Ga", 0.6722, 0.8329, 0.5997], ["Ga", 0.4973, 0.9989, 0.595], ["Ga", 0.6708, 0.3374, 0.5969], ["Ga", 0.8414, 0.6798, 0.5992], ["Ga", 0.8326, 0.1643, 0.5998], ["N", 0.1674, 0.6664, 0.5834], ["N", 0.3329, 0.9995, 0.5854], ["N", 0.1751, 0.1795, 0.5873], ["N", 0.3375, 0.5031, 0.5859], ["N", 0.5036, 0.8358, 0.5864], ["N", 0.509, 0.3405, 0.584], ["N", 0.6672, 0.6645, 0.5864], ["N", 0.8394, 0.0015, 0.5874], ["N", 0.6651, 0.1673, 0.5861], ["N", 0.8349, 0.506, 0.5864], ["N", 0.0057, 0.8421, 0.5838], ["N", 0.9979, 0.3296, 0.5857], ["Ga", 0.1669, 0.6674, 0.5424], ["Ga", 0.3321, 0.9996, 0.5431], ["Ga", 0.1665, 0.1682, 0.5448], ["Ga", 0.3337, 0.4989, 0.5441], ["Ga", 0.501, 0.8329, 0.5434], ["Ga", 0.5012, 0.3353, 0.5429], ["Ga", 0.6664, 0.6654, 0.5444], ["Ga", 0.835, 0.9998, 0.5448], ["Ga", 0.6675, 0.1675, 0.5432], ["Ga", 0.8333, 0.5018, 0.5435], ["Ga", 0.0004, 0.8348, 0.5434], ["Ga", 0.0004, 0.3318, 0.5438], ["N", 0.0, 0.5, 0.5305], ["N", 0.1667, 0.8333, 0.5305], ["N", 0.0, 0.0, 0.5305], ["N", 0.1667, 0.3333, 0.5305], ["N", 0.3333, 0.6667, 0.5305], ["N", 0.3333, 0.1667, 0.5305], ["N", 0.5, 0.5, 0.5305], ["N", 0.6667, 0.8333, 0.5305], ["N", 0.5, 0.0, 0.5305], ["N", 0.6667, 0.3333, 0.5305], ["N", 0.8333, 0.6667, 0.5305], ["N", 0.8333, 0.1667, 0.5305], ["Ga", 0.0, 0.5, 0.4887], ["Ga", 0.1667, 0.8333, 0.4887], ["Ga", 0.0, 0.0, 0.4887], ["Ga", 0.1667, 0.3333, 0.4887], ["Ga", 0.3333, 0.6667, 0.4887], ["Ga", 0.3333, 0.1667, 0.4887], ["Ga", 0.5, 0.5, 0.4887], ["Ga", 0.6667, 0.8333, 0.4887], ["Ga", 0.5, 0.0, 0.4887], ["Ga", 0.6667, 0.3333, 0.4887], ["Ga", 0.8333, 0.6667, 0.4887], ["Ga", 0.8333, 0.1667, 0.4887], ["N", 0.1667, 0.6667, 0.475], ["N", 0.3333, 1.0, 0.475], ["N", 0.1667, 0.1667, 0.475], ["N", 0.3333, 0.5, 0.475], ["N", 0.5, 0.8333, 0.475], ["N", 0.5, 0.3333, 0.475], ["N", 0.6667, 0.6667, 0.475], ["N", 0.8333, 1.0, 0.475], ["N", 0.6667, 0.1667, 0.475], ["N", 0.8333, 0.5, 0.475], ["N", 0.0, 0.8333, 0.475], ["N", 1.0, 0.3333, 0.475], ["Ga", 0.1667, 0.6667, 0.4332], ["Ga", 0.3333, 1.0, 0.4332], ["Ga", 0.1667, 0.1667, 0.4332], ["Ga", 0.3333, 0.5, 0.4332], ["Ga", 0.5, 0.8333, 0.4332], ["Ga", 0.5, 0.3333, 0.4332], ["Ga", 0.6667, 0.6667, 0.4332], ["Ga", 0.8333, 1.0, 0.4332], ["Ga", 0.6667, 0.1667, 0.4332], ["Ga", 0.8333, 0.5, 0.4332], ["Ga", 0.0, 0.8333, 0.4332], ["Ga", 1.0, 0.3333, 0.4332], ["N", 0.0, 0.5, 0.4195], ["N", 0.1667, 0.8333, 0.4195], ["N", 0.0, 0.0, 0.4195], ["N", 0.1667, 0.3333, 0.4195], ["N", 0.3333, 0.6667, 0.4195], ["N", 0.3333, 0.1667, 0.4195], ["N", 0.5, 0.5, 0.4195], ["N", 0.6667, 0.8333, 0.4195], ["N", 0.5, 0.0, 0.4195], ["N", 0.6667, 0.3333, 0.4195], ["N", 0.8333, 0.6667, 0.4195], ["N", 0.8333, 0.1667, 0.4195], ["Ga", 0.0, 0.5, 0.3777], ["Ga", 0.1667, 0.8333, 0.3777], ["Ga", 0.0, 0.0, 0.3777], ["Ga", 0.1667, 0.3333, 0.3777], ["Ga", 0.3333, 0.6667, 0.3777], ["Ga", 0.3333, 0.1667, 0.3777], ["Ga", 0.5, 0.5, 0.3777], ["Ga", 0.6667, 0.8333, 0.3777], ["Ga", 0.5, 0.0, 0.3777], ["Ga", 0.6667, 0.3333, 0.3777], ["Ga", 0.8333, 0.6667, 0.3777], ["Ga", 0.8333, 0.1667, 0.3777], ["N", 0.1667, 0.6667, 0.364], ["N", 0.3333, 1.0, 0.364], ["N", 0.1667, 0.1667, 0.364], ["N", 0.3333, 0.5, 0.364], ["N", 0.5, 0.8333, 0.364], ["N", 0.5, 0.3333, 0.364], ["N", 0.6667, 0.6667, 0.364], ["N", 0.8333, 1.0, 0.364], ["N", 0.6667, 0.1667, 0.364], ["N", 0.8333, 0.5, 0.364], ["N", 0.0, 0.8333, 0.364], ["N", 1.0, 0.3333, 0.364], ["H", 0.3333, 1.0, 0.3422], ["H", 0.1667, 0.1667, 0.3422], ["H", 0.3333, 0.5, 0.3422], ["H", 0.5, 0.8333, 0.3422], ["H", 0.6667, 0.6667, 0.3422], ["H", 0.6667, 0.1667, 0.3422], ["H", 0.8333, 0.5, 0.3422], ["H", 0.0, 0.8333, 0.3422], ["H", 1.0, 0.3333, 0.3422], ["Ga", 0.0028, 0.5019, 0.0002], ["Ga", 0.168, 0.8258, 0.0013], ["Ga", 0.0018, 0.9896, 0.9999], ["Ga", 0.159, 0.322, 1.0], ["Ga", 0.3302, 0.6603, 0.0064], ["Ga", 0.3324, 0.1635, 0.0017], ["Ga", 0.5047, 0.4996, 0.9965], ["Ga", 0.6616, 0.8224, 0.0005], ["Ga", 0.4988, 0.9888, 0.9985], ["Ga", 0.6715, 0.3333, 0.0003], ["Ga", 0.8352, 0.6633, 0.0021], ["Ga", 0.8367, 0.1686, 0.0009], ["N", 0.1667, 0.6608, 0.0162], ["N", 0.338, 0.9974, 0.0125], ["N", 0.1632, 0.1592, 0.0148], ["N", 0.332, 0.4915, 0.0108], ["N", 0.4969, 0.8287, 0.015], ["N", 0.5, 0.3308, 0.0134], ["N", 0.6651, 0.6611, 0.0147], ["N", 0.8322, 0.9964, 0.0108], ["N", 0.6648, 0.1588, 0.0112], ["N", 0.8366, 0.4967, 0.0154], ["N", 0.0032, 0.8272, 0.015], ["N", 0.0001, 0.3312, 0.0141], ["Ga", 0.1651, 0.6657, 0.0572], ["Ga", 0.3343, 0.9999, 0.0553], ["Ga", 0.1661, 0.1653, 0.056], ["Ga", 0.3341, 0.4972, 0.0555], ["Ga", 0.5007, 0.8344, 0.0566], ["Ga", 0.5005, 0.3339, 0.0551], ["Ga", 0.666, 0.6651, 0.0558], ["Ga", 0.8336, 0.9994, 0.055], ["Ga", 0.6662, 0.1662, 0.0552], ["Ga", 0.8339, 0.4998, 0.0561], ["Ga", 0.0002, 0.8323, 0.0562], ["Ga", 0.0004, 0.3339, 0.0558], ["N", 0.0, 0.5, 0.0692], ["N", 0.1667, 0.8333, 0.0692], ["N", 0.0, 0.0, 0.0692], ["N", 0.1667, 0.3333, 0.0692], ["N", 0.3333, 0.6667, 0.0692], ["N", 0.3333, 0.1667, 0.0692], ["N", 0.5, 0.5, 0.0692], ["N", 0.6667, 0.8333, 0.0692], ["N", 0.5, 0.0, 0.0692], ["N", 0.6667, 0.3333, 0.0692], ["N", 0.8333, 0.6667, 0.0692], ["N", 0.8333, 0.1667, 0.0692], ["Ga", 0.0, 0.5, 0.111], ["Ga", 0.1667, 0.8333, 0.111], ["Ga", 0.0, 0.0, 0.111], ["Ga", 0.1667, 0.3333, 0.111], ["Ga", 0.3333, 0.6667, 0.111], ["Ga", 0.3333, 0.1667, 0.111], ["Ga", 0.5, 0.5, 0.111], ["Ga", 0.6667, 0.8333, 0.111], ["Ga", 0.5, 0.0, 0.111], ["Ga", 0.6667, 0.3333, 0.111], ["Ga", 0.8333, 0.6667, 0.111], ["Ga", 0.8333, 0.1667, 0.111], ["N", 0.1667, 0.6667, 0.1247], ["N", 0.3333, 1.0, 0.1247], ["N", 0.1667, 0.1667, 0.1247], ["N", 0.3333, 0.5, 0.1247], ["N", 0.5, 0.8333, 0.1247], ["N", 0.5, 0.3333, 0.1247], ["N", 0.6667, 0.6667, 0.1247], ["N", 0.8333, 1.0, 0.1247], ["N", 0.6667, 0.1667, 0.1247], ["N", 0.8333, 0.5, 0.1247], ["N", 0.0, 0.8333, 0.1247], ["N", 1.0, 0.3333, 0.1247], ["Ga", 0.1667, 0.6667, 0.1665], ["Ga", 0.3333, 1.0, 0.1665], ["Ga", 0.1667, 0.1667, 0.1665], ["Ga", 0.3333, 0.5, 0.1665], ["Ga", 0.5, 0.8333, 0.1665], ["Ga", 0.5, 0.3333, 0.1665], ["Ga", 0.6667, 0.6667, 0.1665], ["Ga", 0.8333, 1.0, 0.1665], ["Ga", 0.6667, 0.1667, 0.1665], ["Ga", 0.8333, 0.5, 0.1665], ["Ga", 0.0, 0.8333, 0.1665], ["Ga", 1.0, 0.3333, 0.1665], ["N", 0.0, 0.5, 0.1802], ["N", 0.1667, 0.8333, 0.1802], ["N", 0.0, 0.0, 0.1802], ["N", 0.1667, 0.3333, 0.1802], ["N", 0.3333, 0.6667, 0.1802], ["N", 0.3333, 0.1667, 0.1802], ["N", 0.5, 0.5, 0.1802], ["N", 0.6667, 0.8333, 0.1802], ["N", 0.5, 0.0, 0.1802], ["N", 0.6667, 0.3333, 0.1802], ["N", 0.8333, 0.6667, 0.1802], ["N", 0.8333, 0.1667, 0.1802], ["Ga", 0.0, 0.5, 0.2221], ["Ga", 0.1667, 0.8333, 0.2221], ["Ga", 0.0, 0.0, 0.2221], ["Ga", 0.1667, 0.3333, 0.2221], ["Ga", 0.3333, 0.6667, 0.2221], ["Ga", 0.3333, 0.1667, 0.2221], ["Ga", 0.5, 0.5, 0.2221], ["Ga", 0.6667, 0.8333, 0.2221], ["Ga", 0.5, 0.0, 0.2221], ["Ga", 0.6667, 0.3333, 0.2221], ["Ga", 0.8333, 0.6667, 0.2221], ["Ga", 0.8333, 0.1667, 0.2221], ["N", 0.1667, 0.6667, 0.2357], ["N", 0.3333, 1.0, 0.2357], ["N", 0.1667, 0.1667, 0.2357], ["N", 0.3333, 0.5, 0.2357], ["N", 0.5, 0.8333, 0.2357], ["N", 0.5, 0.3333, 0.2357], ["N", 0.6667, 0.6667, 0.2357], ["N", 0.8333, 1.0, 0.2357], ["N", 0.6667, 0.1667, 0.2357], ["N", 0.8333, 0.5, 0.2357], ["N", 0.0, 0.8333, 0.2357], ["N", 1.0, 0.3333, 0.2357], ["H", 0.3333, 1.0, 0.2575], ["H", 0.1667, 0.1667, 0.2575], ["H", 0.3333, 0.5, 0.2575], ["H", 0.5, 0.8333, 0.2575], ["H", 0.6667, 0.6667, 0.2575], ["H", 0.6667, 0.1667, 0.2575], ["H", 0.8333, 0.5, 0.2575], ["H", 0.0, 0.8333, 0.2575], ["H", 1.0, 0.3333, 0.2575], ["B", 0.8579, 0.2812, 0.7666], ["O", 0.1429, 0.3617, 0.7659], ["N", 0.2763, 0.5619, 0.8838], ["B", 0.4506, 0.4178, 0.7321], ["B", 0.1137, 0.3284, 0.8305], ["B", 0.0491, 0.0954, 0.7293], ["N", 0.8198, 0.733, 0.8024], ["N", 0.5701, 0.9926, 0.9045], ["O", 0.7191, 0.8855, 0.8125], ["N", 0.297, 0.1613, 0.9609], ["N", 0.9308, 0.4185, 0.9179], ["O", 0.012, 0.4958, 0.6352], ["B", 0.0821, 0.0949, 0.8212], ["B", 0.3327, 0.6262, 0.9081], ["O", 0.0321, 0.2558, 0.8548], ["B", 0.2652, 0.0504, 0.9433], ["B", 0.5936, 0.7613, 0.7436], ["N", 0.0166, 0.4933, 0.9609], ["B", 0.1904, 0.0793, 0.7683], ["N", 0.2822, 0.0563, 0.7506], ["N", 0.0607, 0.9969, 0.6404], ["B", 0.2023, 0.342, 0.6645], ["B", 0.5056, 0.1405, 0.8472], ["N", 0.3841, 0.0068, 0.7928], ["B", 0.8335, 0.8632, 0.8109], ["B", 0.0991, 0.1957, 0.8674], ["N", 0.9045, 0.0294, 0.72], ["N", 0.5412, 0.478, 0.9568], ["N", 0.26, 0.2403, 0.6656], ["B", 0.9887, 0.1784, 0.9487], ["N", 0.6962, 0.6972, 0.8761], ["N", 0.1401, 0.8198, 0.6378], ["O", 0.733, 0.8739, 0.6841], ["O", 0.5797, 0.1423, 0.9438], ["O", 0.7597, 0.338, 0.6414], ["B", 0.702, 0.6046, 0.7284], ["B", 0.5118, 0.019, 0.8017], ["N", 0.2264, 0.9465, 0.9261], ["N", 0.6968, 0.3769, 0.9609], ["O", 0.599, 0.1316, 0.6679], ["O", 0.5839, 0.7546, 0.9656], ["O", 0.8301, 0.6002, 0.8969], ["B", 0.2771, 0.2687, 0.9001], ["B", 0.0228, 0.8463, 0.6401], ["B", 0.1813, 0.4977, 0.7002], ["N", 0.5763, 0.9556, 0.785], ["B", 0.1435, 0.5609, 0.8202], ["B", 0.9214, 0.5261, 0.849], ["B", 0.0512, 0.6122, 0.6855], ["O", 0.5829, 0.742, 0.7737], ["B", 0.6198, 0.3454, 0.7301], ["B", 0.2892, 0.1545, 0.8566], ["O", 0.8791, 0.4132, 0.866], ["B", 0.7723, 0.6196, 0.8728], ["O", 0.8892, 0.7391, 0.6365], ["N", 0.8229, 0.6136, 0.7133], ["O", 0.5128, 0.9219, 0.9568], ["N", 0.358, 0.2343, 0.882], ["N", 0.0982, 0.1271, 0.759], ["B", 0.8147, 0.4877, 0.7027], ["B", 0.3195, 0.0635, 0.8101], ["N", 0.3705, 0.1184, 0.8379], ["O", 0.527, 0.2125, 0.7394], ["B", 0.8213, 0.6561, 0.8227], ["O", 0.4168, 0.2082, 0.6335], ["B", 0.3888, 0.1759, 0.7365], ["N", 0.5903, 0.1167, 0.8257], ["O", 0.6716, 0.9294, 0.74], ["O", 0.3933, 0.4936, 0.7404], ["B", 0.1079, 0.2393, 0.7783], ["B", 0.6858, 0.5035, 0.9594], ["O", 0.5507, 0.808, 0.8705], ["B", 0.2586, 0.9132, 0.6539], ["O", 0.9598, 0.3934, 0.7509], ["N", 0.0293, 0.6937, 0.9275], ["B", 0.6196, 0.8487, 0.7921], ["O", 0.2879, 0.6591, 0.6359], ["N", 0.8219, 0.5832, 0.8467], ["N", 0.7877, 0.1442, 0.7526], ["N", 0.5965, 0.4615, 0.7355], ["N", 0.1511, 0.1236, 0.8502], ["N", 0.1276, 0.2591, 0.9598], ["O", 0.687, 0.7183, 0.7312], ["O", 0.648, 0.7923, 0.637], ["B", 0.7144, 0.2102, 0.8122], ["N", 0.1022, 0.2282, 0.8082], ["B", 0.4985, 0.9988, 0.6753], ["B", 0.3109, 0.5438, 0.8563], ["B", 0.7643, 0.7993, 0.9], ["O", 0.938, 0.8551, 0.6965], ["B", 0.6247, 0.8055, 0.6644], ["B", 0.2409, 0.2454, 0.951], ["O", 0.1319, 0.1147, 0.7062], ["N", 0.3889, 0.9045, 0.6544], ["N", 0.1924, 0.6243, 0.794], ["N", 0.4803, 0.7575, 0.6735], ["N", 0.202, 0.4778, 0.8329], ["B", 0.551, 0.0152, 0.9338], ["B", 0.3812, 0.7682, 0.6548], ["O", 0.7253, 0.3588, 0.7131], ["O", 0.1444, 0.2341, 0.8952], ["N", 0.5521, 0.1817, 0.8759], ["N", 0.46, 0.7259, 0.7273], ["B", 0.3936, 0.3054, 0.646], ["O", 0.202, 0.3869, 0.6922], ["B", 0.9423, 0.9371, 0.9377], ["N", 0.1671, 0.3961, 0.6413], ["O", 0.4579, 0.4416, 0.639], ["B", 0.4851, 0.2421, 0.8926], ["O", 0.7064, 0.8773, 0.9088], ["O", 0.2023, 0.0669, 0.7986], ["B", 0.9995, 0.554, 0.9343], ["O", 0.7725, 0.1289, 0.6378], ["O", 0.7942, 0.6314, 0.964], ["B", 0.8676, 0.3538, 0.8918], ["N", 0.5395, 0.3144, 0.919], ["O", 0.9589, 0.9727, 0.8182], ["B", 0.8064, 0.0477, 0.735], ["B", 0.7105, 0.1932, 0.6498], ["B", 0.566, 0.6916, 0.8647], ["O", 0.2045, 0.793, 0.9653], ["N", 0.8119, 0.2881, 0.7945], ["B", 0.3091, 0.9496, 0.7648], ["B", 0.1546, 0.8125, 0.9402], ["B", 0.2595, 0.2222, 0.6994], ["B", 0.4788, 0.3844, 0.9348], ["N", 0.1993, 0.5364, 0.7299], ["B", 0.1815, 0.0781, 0.6573], ["N", 0.9086, 0.4987, 0.6798], ["B", 0.612, 0.2783, 0.9407], ["O", 0.4961, 0.9455, 0.702], ["N", 0.3965, 0.6972, 0.931], ["O", 0.3308, 0.3375, 0.9269], ["B", 0.6614, 0.0182, 0.7614], ["N", 0.3673, 0.2777, 0.7199], ["N", 0.2489, 0.8161, 0.7551], ["B", 0.1564, 0.5244, 0.6485], ["O", 0.257, 0.0201, 0.6692], ["O", 0.8915, 0.2253, 0.9558], ["O", 0.7786, 0.2086, 0.8928], ["B", 0.4737, 0.8093, 0.7026], ["O", 0.0362, 0.5787, 0.8327], ["B", 0.9423, 0.7379, 0.7025], ["B", 0.8909, 0.4425, 0.6525], ["B", 0.0997, 0.4338, 0.7498], ["B", 0.8501, 0.9089, 0.6996], ["B", 0.9378, 0.3654, 0.946], ["B", 0.9202, 0.7109, 0.9144], ["B", 0.6048, 0.8876, 0.8945], ["B", 0.6395, 0.1314, 0.8902], ["O", 0.0636, 0.7323, 0.6961], ["B", 0.3508, 0.5873, 0.7334], ["O", 0.4559, 0.5852, 0.8503], ["N", 0.8897, 0.8258, 0.9156], ["O", 0.9913, 0.9238, 0.9631], ["N", 0.1565, 0.5723, 0.6785], ["B", 0.4951, 0.7798, 0.9506], ["O", 0.937, 0.06, 0.9331], ["B", 0.2214, 0.7174, 0.7745]]}, "structure_after_r2scan": {"lattice_angstrom": [[9.567, 5.524, 0.0], [-9.567, 5.524, 0.0], [0.0, 0.0, 46.784]], "sites_fractional": [["Ga", 0.9961, 0.4988, 0.5951], ["Ga", 0.1626, 0.8288, 0.5995], ["Ga", 0.0084, 0.0086, 0.6028], ["Ga", 0.162, 0.3409, 0.6014], ["Ga", 0.3353, 0.6699, 0.5988], ["Ga", 0.3395, 0.1709, 0.5973], ["Ga", 0.496, 0.4977, 0.6009], ["Ga", 0.6689, 0.8343, 0.6019], ["Ga", 0.4948, 0.9977, 0.5967], ["Ga", 0.6655, 0.3359, 0.5982], ["Ga", 0.8388, 0.6809, 0.6002], ["Ga", 0.8264, 0.164, 0.6004], ["N", 0.1656, 0.6646, 0.5852], ["N", 0.3303, 0.9982, 0.5857], ["N", 0.1717, 0.1774, 0.5875], ["N", 0.3321, 0.5018, 0.5863], ["N", 0.5042, 0.8374, 0.5859], ["N", 0.5053, 0.3396, 0.5842], ["N", 0.6639, 0.6655, 0.5875], ["N", 0.837, 0.0027, 0.5879], ["N", 0.6612, 0.1671, 0.5858], ["N", 0.831, 0.5059, 0.5866], ["N", 0.0041, 0.8422, 0.5845], ["N", 0.9924, 0.3287, 0.5853], ["Ga", 0.1674, 0.6674, 0.5436], ["Ga", 0.3322, 0.9993, 0.5436], ["Ga", 0.166, 0.1677, 0.5451], ["Ga", 0.3331, 0.4995, 0.5446], ["Ga", 0.5014, 0.8335, 0.5439], ["Ga", 0.5011, 0.3352, 0.5433], ["Ga", 0.666, 0.6661, 0.5452], ["Ga", 0.8345, 0.9998, 0.5454], ["Ga", 0.6665, 0.167, 0.5437], ["Ga", 0.8323, 0.5017, 0.544], ["Ga", 0.0005, 0.8351, 0.544], ["Ga", 0.9994, 0.3314, 0.5438], ["N", 0.0, 0.5, 0.5305], ["N", 0.1667, 0.8333, 0.5305], ["N", 0.0, 0.0, 0.5305], ["N", 0.1667, 0.3333, 0.5305], ["N", 0.3333, 0.6667, 0.5305], ["N", 0.3333, 0.1667, 0.5305], ["N", 0.5, 0.5, 0.5305], ["N", 0.6667, 0.8333, 0.5305], ["N", 0.5, 0.0, 0.5305], ["N", 0.6667, 0.3333, 0.5305], ["N", 0.8333, 0.6667, 0.5305], ["N", 0.8333, 0.1667, 0.5305], ["Ga", 0.0, 0.5, 0.4887], ["Ga", 0.1667, 0.8333, 0.4887], ["Ga", 0.0, 0.0, 0.4887], ["Ga", 0.1667, 0.3333, 0.4887], ["Ga", 0.3333, 0.6667, 0.4887], ["Ga", 0.3333, 0.1667, 0.4887], ["Ga", 0.5, 0.5, 0.4887], ["Ga", 0.6667, 0.8333, 0.4887], ["Ga", 0.5, 0.0, 0.4887], ["Ga", 0.6667, 0.3333, 0.4887], ["Ga", 0.8333, 0.6667, 0.4887], ["Ga", 0.8333, 0.1667, 0.4887], ["N", 0.1667, 0.6667, 0.475], ["N", 0.3333, 1.0, 0.475], ["N", 0.1667, 0.1667, 0.475], ["N", 0.3333, 0.5, 0.475], ["N", 0.5, 0.8333, 0.475], ["N", 0.5, 0.3333, 0.475], ["N", 0.6667, 0.6667, 0.475], ["N", 0.8333, 1.0, 0.475], ["N", 0.6667, 0.1667, 0.475], ["N", 0.8333, 0.5, 0.475], ["N", 0.0, 0.8333, 0.475], ["N", 1.0, 0.3333, 0.475], ["Ga", 0.1667, 0.6667, 0.4332], ["Ga", 0.3333, 1.0, 0.4332], ["Ga", 0.1667, 0.1667, 0.4332], ["Ga", 0.3333, 0.5, 0.4332], ["Ga", 0.5, 0.8333, 0.4332], ["Ga", 0.5, 0.3333, 0.4332], ["Ga", 0.6667, 0.6667, 0.4332], ["Ga", 0.8333, 1.0, 0.4332], ["Ga", 0.6667, 0.1667, 0.4332], ["Ga", 0.8333, 0.5, 0.4332], ["Ga", 0.0, 0.8333, 0.4332], ["Ga", 1.0, 0.3333, 0.4332], ["N", 0.0, 0.5, 0.4195], ["N", 0.1667, 0.8333, 0.4195], ["N", 0.0, 0.0, 0.4195], ["N", 0.1667, 0.3333, 0.4195], ["N", 0.3333, 0.6667, 0.4195], ["N", 0.3333, 0.1667, 0.4195], ["N", 0.5, 0.5, 0.4195], ["N", 0.6667, 0.8333, 0.4195], ["N", 0.5, 0.0, 0.4195], ["N", 0.6667, 0.3333, 0.4195], ["N", 0.8333, 0.6667, 0.4195], ["N", 0.8333, 0.1667, 0.4195], ["Ga", 0.0, 0.5, 0.3777], ["Ga", 0.1667, 0.8333, 0.3777], ["Ga", 0.0, 0.0, 0.3777], ["Ga", 0.1667, 0.3333, 0.3777], ["Ga", 0.3333, 0.6667, 0.3777], ["Ga", 0.3333, 0.1667, 0.3777], ["Ga", 0.5, 0.5, 0.3777], ["Ga", 0.6667, 0.8333, 0.3777], ["Ga", 0.5, 0.0, 0.3777], ["Ga", 0.6667, 0.3333, 0.3777], ["Ga", 0.8333, 0.6667, 0.3777], ["Ga", 0.8333, 0.1667, 0.3777], ["N", 0.1667, 0.6667, 0.364], ["N", 0.3333, 1.0, 0.364], ["N", 0.1667, 0.1667, 0.364], ["N", 0.3333, 0.5, 0.364], ["N", 0.5, 0.8333, 0.364], ["N", 0.5, 0.3333, 0.364], ["N", 0.6667, 0.6667, 0.364], ["N", 0.8333, 1.0, 0.364], ["N", 0.6667, 0.1667, 0.364], ["N", 0.8333, 0.5, 0.364], ["N", 0.0, 0.8333, 0.364], ["N", 1.0, 0.3333, 0.364], ["H", 0.3333, 1.0, 0.3422], ["H", 0.1667, 0.1667, 0.3422], ["H", 0.3333, 0.5, 0.3422], ["H", 0.5, 0.8333, 0.3422], ["H", 0.6667, 0.6667, 0.3422], ["H", 0.6667, 0.1667, 0.3422], ["H", 0.8333, 0.5, 0.3422], ["H", 0.0, 0.8333, 0.3422], ["H", 1.0, 0.3333, 0.3422], ["Ga", 0.003, 0.506, 0.9997], ["Ga", 0.1678, 0.8275, 0.0011], ["Ga", 0.0028, 0.9938, 1.0], ["Ga", 0.1588, 0.3252, 0.0004], ["Ga", 0.3257, 0.6589, 0.9941], ["Ga", 0.3323, 0.1657, 0.0016], ["Ga", 0.5032, 0.5012, 0.9974], ["Ga", 0.6663, 0.8277, 0.0011], ["Ga", 0.5001, 0.9919, 0.9986], ["Ga", 0.6718, 0.3365, 0.0003], ["Ga", 0.8363, 0.6669, 0.0023], ["Ga", 0.8374, 0.1725, 0.0004], ["N", 0.1721, 0.6633, 0.0144], ["N", 0.3383, 0.0, 0.0127], ["N", 0.164, 0.1621, 0.0151], ["N", 0.3313, 0.4958, 0.0105], ["N", 0.494, 0.8258, 0.0128], ["N", 0.5004, 0.3328, 0.0138], ["N", 0.6656, 0.6639, 0.015], ["N", 0.8349, 0.0018, 0.0118], ["N", 0.6657, 0.1623, 0.0116], ["N", 0.8369, 0.4997, 0.0156], ["N", 0.0039, 0.8304, 0.0151], ["N", 0.9998, 0.3347, 0.0141], ["Ga", 0.1681, 0.6656, 0.0553], ["Ga", 0.3343, 0.0002, 0.0551], ["Ga", 0.1661, 0.1661, 0.056], ["Ga", 0.3339, 0.5008, 0.0538], ["Ga", 0.4973, 0.831, 0.0546], ["Ga", 0.5002, 0.3342, 0.0551], ["Ga", 0.6659, 0.6654, 0.0558], ["Ga", 0.8339, 0.0003, 0.0549], ["Ga", 0.6661, 0.1661, 0.055], ["Ga", 0.8344, 0.5002, 0.056], ["Ga", 0.0006, 0.8327, 0.0561], ["Ga", 0.0005, 0.3344, 0.0556], ["N", 0.0, 0.5, 0.0692], ["N", 0.1667, 0.8333, 0.0692], ["N", 0.0, 0.0, 0.0692], ["N", 0.1667, 0.3333, 0.0692], ["N", 0.3333, 0.6667, 0.0692], ["N", 0.3333, 0.1667, 0.0692], ["N", 0.5, 0.5, 0.0692], ["N", 0.6667, 0.8333, 0.0692], ["N", 0.5, 0.0, 0.0692], ["N", 0.6667, 0.3333, 0.0692], ["N", 0.8333, 0.6667, 0.0692], ["N", 0.8333, 0.1667, 0.0692], ["Ga", 0.0, 0.5, 0.111], ["Ga", 0.1667, 0.8333, 0.111], ["Ga", 0.0, 0.0, 0.111], ["Ga", 0.1667, 0.3333, 0.111], ["Ga", 0.3333, 0.6667, 0.111], ["Ga", 0.3333, 0.1667, 0.111], ["Ga", 0.5, 0.5, 0.111], ["Ga", 0.6667, 0.8333, 0.111], ["Ga", 0.5, 0.0, 0.111], ["Ga", 0.6667, 0.3333, 0.111], ["Ga", 0.8333, 0.6667, 0.111], ["Ga", 0.8333, 0.1667, 0.111], ["N", 0.1667, 0.6667, 0.1247], ["N", 0.3333, 1.0, 0.1247], ["N", 0.1667, 0.1667, 0.1247], ["N", 0.3333, 0.5, 0.1247], ["N", 0.5, 0.8333, 0.1247], ["N", 0.5, 0.3333, 0.1247], ["N", 0.6667, 0.6667, 0.1247], ["N", 0.8333, 1.0, 0.1247], ["N", 0.6667, 0.1667, 0.1247], ["N", 0.8333, 0.5, 0.1247], ["N", 0.0, 0.8333, 0.1247], ["N", 1.0, 0.3333, 0.1247], ["Ga", 0.1667, 0.6667, 0.1665], ["Ga", 0.3333, 1.0, 0.1665], ["Ga", 0.1667, 0.1667, 0.1665], ["Ga", 0.3333, 0.5, 0.1665], ["Ga", 0.5, 0.8333, 0.1665], ["Ga", 0.5, 0.3333, 0.1665], ["Ga", 0.6667, 0.6667, 0.1665], ["Ga", 0.8333, 1.0, 0.1665], ["Ga", 0.6667, 0.1667, 0.1665], ["Ga", 0.8333, 0.5, 0.1665], ["Ga", 0.0, 0.8333, 0.1665], ["Ga", 1.0, 0.3333, 0.1665], ["N", 0.0, 0.5, 0.1802], ["N", 0.1667, 0.8333, 0.1802], ["N", 0.0, 0.0, 0.1802], ["N", 0.1667, 0.3333, 0.1802], ["N", 0.3333, 0.6667, 0.1802], ["N", 0.3333, 0.1667, 0.1802], ["N", 0.5, 0.5, 0.1802], ["N", 0.6667, 0.8333, 0.1802], ["N", 0.5, 0.0, 0.1802], ["N", 0.6667, 0.3333, 0.1802], ["N", 0.8333, 0.6667, 0.1802], ["N", 0.8333, 0.1667, 0.1802], ["Ga", 0.0, 0.5, 0.2221], ["Ga", 0.1667, 0.8333, 0.2221], ["Ga", 0.0, 0.0, 0.2221], ["Ga", 0.1667, 0.3333, 0.2221], ["Ga", 0.3333, 0.6667, 0.2221], ["Ga", 0.3333, 0.1667, 0.2221], ["Ga", 0.5, 0.5, 0.2221], ["Ga", 0.6667, 0.8333, 0.2221], ["Ga", 0.5, 0.0, 0.2221], ["Ga", 0.6667, 0.3333, 0.2221], ["Ga", 0.8333, 0.6667, 0.2221], ["Ga", 0.8333, 0.1667, 0.2221], ["N", 0.1667, 0.6667, 0.2357], ["N", 0.3333, 1.0, 0.2357], ["N", 0.1667, 0.1667, 0.2357], ["N", 0.3333, 0.5, 0.2357], ["N", 0.5, 0.8333, 0.2357], ["N", 0.5, 0.3333, 0.2357], ["N", 0.6667, 0.6667, 0.2357], ["N", 0.8333, 1.0, 0.2357], ["N", 0.6667, 0.1667, 0.2357], ["N", 0.8333, 0.5, 0.2357], ["N", 0.0, 0.8333, 0.2357], ["N", 1.0, 0.3333, 0.2357], ["H", 0.3333, 1.0, 0.2575], ["H", 0.1667, 0.1667, 0.2575], ["H", 0.3333, 0.5, 0.2575], ["H", 0.5, 0.8333, 0.2575], ["H", 0.6667, 0.6667, 0.2575], ["H", 0.6667, 0.1667, 0.2575], ["H", 0.8333, 0.5, 0.2575], ["H", 0.0, 0.8333, 0.2575], ["H", 1.0, 0.3333, 0.2575], ["B", 0.8414, 0.3007, 0.7612], ["O", 0.1219, 0.4173, 0.7727], ["N", 0.2863, 0.5844, 0.8968], ["B", 0.4427, 0.4314, 0.7363], ["B", 0.1096, 0.3619, 0.8367], ["B", 0.0478, 0.136, 0.7328], ["N", 0.8153, 0.7762, 0.8093], ["N", 0.5671, 0.0083, 0.9042], ["O", 0.7097, 0.9254, 0.8143], ["N", 0.2933, 0.167, 0.9614], ["N", 0.9251, 0.4261, 0.9176], ["O", 0.9668, 0.4567, 0.6356], ["B", 0.0856, 0.1366, 0.8222], ["B", 0.3203, 0.6221, 0.9232], ["O", 0.0259, 0.2757, 0.8596], ["B", 0.2644, 0.0593, 0.943], ["B", 0.5885, 0.774, 0.7468], ["N", 0.0151, 0.5008, 0.9603], ["B", 0.1828, 0.1215, 0.7701], ["N", 0.2563, 0.0746, 0.7518], ["N", 0.0578, 0.9983, 0.642], ["B", 0.2125, 0.3545, 0.6634], ["B", 0.5055, 0.1728, 0.846], ["N", 0.3764, 0.0426, 0.7927], ["B", 0.8288, 0.9088, 0.8137], ["B", 0.0933, 0.2118, 0.8702], ["N", 0.9029, 0.04, 0.7261], ["N", 0.5428, 0.4876, 0.9578], ["N", 0.2583, 0.2453, 0.6662], ["B", 0.9857, 0.1855, 0.949], ["N", 0.6831, 0.7043, 0.8788], ["N", 0.1406, 0.824, 0.6394], ["O", 0.7599, 0.8849, 0.6869], ["O", 0.5685, 0.1452, 0.9455], ["O", 0.7172, 0.3315, 0.6409], ["B", 0.6928, 0.6133, 0.7322], ["B", 0.5062, 0.0543, 0.8001], ["N", 0.2237, 0.9545, 0.926], ["N", 0.6938, 0.3813, 0.9612], ["O", 0.5994, 0.1339, 0.6727], ["O", 0.6258, 0.7914, 0.9633], ["O", 0.8125, 0.602, 0.8991], ["B", 0.2743, 0.2842, 0.9018], ["B", 0.0217, 0.8482, 0.6416], ["B", 0.1839, 0.5078, 0.6984], ["N", 0.5639, 0.9824, 0.7839], ["B", 0.1551, 0.6059, 0.8278], ["B", 0.9128, 0.5474, 0.8498], ["B", 0.0192, 0.5966, 0.685], ["O", 0.5777, 0.7677, 0.7769], ["B", 0.6003, 0.352, 0.7321], ["B", 0.2869, 0.1814, 0.8572], ["O", 0.8754, 0.4326, 0.866], ["B", 0.7574, 0.6263, 0.875], ["O", 0.8893, 0.74, 0.6372], ["N", 0.8089, 0.6189, 0.7152], ["O", 0.5204, 0.9295, 0.9561], ["N", 0.3557, 0.2551, 0.8832], ["N", 0.1074, 0.1898, 0.7613], ["B", 0.7863, 0.492, 0.7025], ["B", 0.3169, 0.1029, 0.8102], ["N", 0.3713, 0.1553, 0.8377], ["O", 0.5075, 0.2201, 0.7421], ["B", 0.8162, 0.6879, 0.8265], ["O", 0.4095, 0.2047, 0.6341], ["B", 0.3713, 0.1889, 0.7379], ["N", 0.5897, 0.1557, 0.8234], ["O", 0.6606, 0.939, 0.7401], ["O", 0.3838, 0.5029, 0.7467], ["B", 0.1125, 0.2974, 0.7824], ["B", 0.6867, 0.5099, 0.9597], ["O", 0.5461, 0.8227, 0.8709], ["B", 0.2584, 0.9182, 0.6559], ["O", 0.9461, 0.4024, 0.7432], ["N", 0.0217, 0.7009, 0.9271], ["B", 0.6103, 0.8797, 0.7936], ["O", 0.3502, 0.689, 0.6369], ["N", 0.8109, 0.6002, 0.8484], ["N", 0.7669, 0.1594, 0.749], ["N", 0.5874, 0.4717, 0.7401], ["N", 0.147, 0.1476, 0.8516], ["N", 0.1231, 0.2634, 0.9606], ["O", 0.6832, 0.7293, 0.736], ["O", 0.6756, 0.8258, 0.6396], ["B", 0.7084, 0.247, 0.808], ["N", 0.1133, 0.2794, 0.8123], ["B", 0.4891, 0.005, 0.6793], ["B", 0.3, 0.5629, 0.8671], ["B", 0.7561, 0.8097, 0.9015], ["O", 0.9556, 0.8697, 0.7051], ["B", 0.6505, 0.833, 0.6677], ["B", 0.2376, 0.2518, 0.9518], ["O", 0.12, 0.1597, 0.7074], ["N", 0.3915, 0.9182, 0.6563], ["N", 0.2393, 0.692, 0.8061], ["N", 0.5118, 0.8001, 0.677], ["N", 0.1885, 0.5101, 0.8442], ["B", 0.5502, 0.0251, 0.9336], ["B", 0.4133, 0.7955, 0.6553], ["O", 0.6937, 0.3624, 0.7119], ["O", 0.1398, 0.2452, 0.8983], ["N", 0.5458, 0.1973, 0.8756], ["N", 0.4545, 0.7311, 0.7293], ["B", 0.3887, 0.3035, 0.6466], ["O", 0.2436, 0.4277, 0.6886], ["B", 0.9363, 0.943, 0.9384], ["N", 0.139, 0.3773, 0.6412], ["O", 0.4499, 0.4393, 0.6389], ["B", 0.4802, 0.2561, 0.893], ["O", 0.7009, 0.892, 0.9094], ["O", 0.1971, 0.1084, 0.8002], ["B", 0.9938, 0.5611, 0.9338], ["O", 0.7636, 0.1408, 0.6384], ["O", 0.7969, 0.6359, 0.9646], ["B", 0.8624, 0.3662, 0.8909], ["N", 0.5337, 0.3204, 0.9203], ["O", 0.9529, 0.0263, 0.8172], ["B", 0.7952, 0.0588, 0.7362], ["B", 0.6903, 0.1915, 0.651], ["B", 0.555, 0.701, 0.8682], ["O", 0.1978, 0.8001, 0.9646], ["N", 0.799, 0.3194, 0.7884], ["B", 0.2868, 0.971, 0.7671], ["B", 0.147, 0.8197, 0.9394], ["B", 0.2542, 0.2487, 0.7009], ["B", 0.477, 0.3937, 0.9358], ["N", 0.197, 0.5413, 0.7279], ["B", 0.1776, 0.081, 0.6594], ["N", 0.8725, 0.4996, 0.678], ["B", 0.6057, 0.2824, 0.9413], ["O", 0.4659, 0.9479, 0.7064], ["N", 0.3751, 0.6748, 0.95], ["O", 0.3296, 0.3492, 0.9289], ["B", 0.6435, 0.0346, 0.7592], ["N", 0.3624, 0.2973, 0.721], ["N", 0.2265, 0.8315, 0.7614], ["B", 0.0809, 0.4605, 0.6514], ["O", 0.2497, 0.0217, 0.6718], ["O", 0.8887, 0.2335, 0.9561], ["O", 0.7718, 0.2213, 0.8913], ["B", 0.4752, 0.8262, 0.7061], ["O", 0.0293, 0.6083, 0.8337], ["B", 0.938, 0.74, 0.7066], ["B", 0.8478, 0.433, 0.6522], ["B", 0.0866, 0.4561, 0.748], ["B", 0.8654, 0.9231, 0.7057], ["B", 0.9343, 0.3729, 0.9454], ["B", 0.9091, 0.7157, 0.9151], ["B", 0.6045, 0.9062, 0.894], ["B", 0.6326, 0.1459, 0.8891], ["O", 0.0482, 0.7169, 0.6982], ["B", 0.3461, 0.595, 0.7356], ["O", 0.4349, 0.5878, 0.8586], ["N", 0.8814, 0.8327, 0.9164], ["O", 0.988, 0.9288, 0.9635], ["N", 0.11, 0.5386, 0.6774], ["B", 0.5131, 0.7938, 0.9545], ["O", 0.9313, 0.0654, 0.9341], ["B", 0.2319, 0.7585, 0.7838]]}, "definitions": "The barrier for holes is the channel's valence edge less the insulator's, and that for electrons is the insulator's conduction edge less the channel's. By our own rule, the glass's valence edge passes over one filled level for every 20 anions, which in oxides usually puts it 0.2 to 0.7 eV under the highest, and with nitrogen can put it further. Its conduction edge passes over up to as many empty levels that are spread over fewer than ten atoms.", "notes_on_the_results": {"why_null": "Most of this design's stacks have no gap, so charge can cross their interfaces and pin the line-up. The mean barriers are left null, as are those of each stack with no gap."}, "run_times": ["r²SCAN and HSE06 on the channel's crystal (4 atoms): 11 s on 16 vCPUs (Intel Xeon).", "melt, quench and vibrations of the glass with PET-MAD, 6 runs (143 atoms): 3,389 to 4,560 s each on 4 vCPUs (AMD EPYC).", "r²SCAN relaxation of the glass in the DFT code, 6 runs (143 atoms): 222 to 706 s each on 16 vCPUs (AMD EPYC).", "levels of the glass in the DFT code, once with HSE06 and twice with dielectric-dependent PBE0, 6 runs (143 atoms): 237 to 457 s each on 16 vCPUs (AMD EPYC, Intel Xeon).", "melt and quench of the insulator on the channel with PET-MAD, 10 runs (327 atoms): 927 to 4,980 s each on 16 vCPUs (AMD EPYC, Intel Xeon).", "r²SCAN relaxation of the stack in the DFT code, 10 runs (417 atoms): 541 to 2,283 s each on 16 vCPUs (AMD EPYC, Intel Xeon)."]}